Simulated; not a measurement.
{"formula": "V3Mo2Al", "space_group": "P4/mmm", "property": "relaxed structure and formation energy", "method": {"name": "r²SCAN", "program": "dft", "known_error": "On magnetic metals in our tests, it missed measured formation enthalpies by 0.08 eV per atom and volumes by 2% on average. Its competing phases and elements may have used any of our builds. Put on one zero, their energies agreed within 0.13 meV per atom in nine of ten, but about one magnetic run in fifty ended in another state."}, "notes": ["A learned potential took the relaxation's first steps, and DFT finished it. No distortion of lower symmetry was looked for, except any that an order of spins or orbitals brings, so the crystal may be unstable against one.", "The hull is built from a list of measured and predicted phases of these elements, in the same method. Most of those were relaxed by a learned potential and then loosely by DFT, which in a few left the potential's cell as it was.", "In our tests the cohesive energies of 22 transition metals missed by 0.4 eV per atom on average, and a compound carries its elements' errors in proportion.", "The states at the Fermi level are averaged over about 0.1 eV.", "A label such as V1 counts that element's sites, in the structure's order.", "The formation energy is relative to bcc V, bcc Mo and fcc Al.", "Our list of phases has no other structure of this formula, so none was compared.", "r²SCAN can give a metal moments that are too large, or that the real one lacks, and can choose the wrong order."], "values": {"formation_energy_eV_per_atom": -0.185, "energy_above_hull_meV_per_atom": 43, "cohesive_energy_eV_per_atom": 5.0, "band_gap_eV": 0.0, "states_at_fermi_level_per_eV_per_atom": 0.65, "unenhanced_sommerfeld_coefficient_mJ_per_K2_per_mol_of_atoms": 1.54, "density_g_per_cm3": 7.11, "volume_Å3_per_atom": 14.48, "magnetic_order": "antiferromagnetic", "kind_of_order_is_decided_in_this_method": true, "net_moment_μB_per_formula_unit": 0.0, "dimensions_of_bonding": 3, "is_polar": false, "nearest_neighbours_Å": {"V–Mo": 2.6, "V–Al": 2.7}, "neighbours": {"V1": "8 Mo at 2.69 Å and 6 V (2 at 2.92 and 4 at 3.11 Å)", "V2": "4 Mo at 2.60 Å, 4 Al at 2.70 Å and 6 V (1 at 2.92 and 5 at 3.11 Å)", "Mo": "8 V (4 at 2.60 and 4 at 2.69 Å), 1 Al at 2.94 Å and 5 Mo (1 at 3.07 and 4 at 3.11 Å)", "Al": "8 V at 2.70 Å, 2 Mo at 2.94 Å and 4 Al at 3.11 Å"}, "lowest_mixture_of_other_formulas": [{"formula": "V3Al", "space_group": "Fm-3m", "share_of_atoms": 0.4, "formation_energy_eV_per_atom": -0.278, "structure_is_from": "our own calculations"}, {"formula": "V2Mo3", "space_group": "R-3m", "share_of_atoms": 0.333, "formation_energy_eV_per_atom": -0.137, "structure_is_from": "Alexandria"}, {"formula": "VMo2Al", "space_group": "Ama2", "share_of_atoms": 0.267, "formation_energy_eV_per_atom": -0.269, "structure_is_from": "OQMD"}], "energy_above_that_mixture_meV_per_atom": 43}, "structure": {"cell": {"a": 3.114, "c": 8.956}, "sites": [["V", "1a", 0, 0, 0], ["V", "2g", 0, 0, 0.3263], ["Mo", "2h", 0.5, 0.5, 0.1716], ["Al", "1d", 0.5, 0.5, 0.5]], "relaxed_in": "r²SCAN", "before_relaxation": {"source": "a calculated one from the Alexandria database", "space_group": "P4/mmm", "cell": {"a": 3.131, "c": 8.917}, "sites": [["V", "1a", 0, 0, 0], ["V", "2g", 0, 0, 0.3285], ["Mo", "2h", 0.5, 0.5, 0.1737], ["Al", "1d", 0.5, 0.5, 0.5]]}}, "notes_on_the_results": {"notes": ["The relaxed crystal is itself among the listed phases, one from Alexandria."]}, "run_times": {"relaxation_and_ground_state": ["The learned potential PET-OMat, first guess at the structure, which DFT may not use (6 atoms): 10 s on 4 vCPUs (AMD EPYC).", "r²SCAN single point, 16 runs: from 7 s (6 atoms, 384 k-points, light settings) to 28 s (12 atoms, 196 k-points, spin-polarised, light settings) on 4 vCPUs (AMD EPYC), summing to 4.1 min.", "r²SCAN relaxation, 2 runs (6 atoms, 432 k-points, 6 steps): 16 s each on 4 vCPUs (AMD EPYC).", "r²SCAN relaxation (6 atoms, 432 k-points, spin-polarised, 6 steps): 13 s on 16 vCPUs (AMD EPYC).", "r²SCAN single point with band energies (6 atoms, 968 k-points, bands at 234 k-points, spin-polarised): 19 s on 16 vCPUs (AMD EPYC).", "Together these used 28 vCPU-minutes."]}}